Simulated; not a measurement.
{"formula": "Zr3TiBi4", "space_group": "Pmmn", "property": "electric field gradients and quadrupole couplings", "method": {"name": "r²SCAN+rVV10", "program": "dft", "known_error": "In our tests on 74 crystals, none a known magnet or with a U, 83 quadrupole couplings lay typically 10% from the measured ones, but small ones can be far off, and in four salts with nearly degenerate d orbitals Fe's Mössbauer splittings were mostly 1.6 to 3 times too large."}, "notes": ["The gradients are for atoms at rest. Vzz is the tensor's principal value of largest size. A coupling is the size of eQVzz/h, for the isotope's tabulated quadrupole moment Q (Stone, IAEA, INDC(NDS)-0833, 2021, and for Bi arXiv:2503.19488). A site's number counts its element's sites in the structure's order. The gradients are calculated with harder PAW data than usual, which can change the gradients at elements other than Bi by about a tenth.", "Spin–orbit coupling is left out, which can move the gradients at and beside Bi. In our tests it moved some heavy elements' by next to nothing, and Bi's in Bi₂Se₃ by over half.", "The gradients are those of the magnetic state, whose order, uneven filling of the orbitals or slight distortion can give a site a gradient or an asymmetry that the structure's symmetry forbids. Where it makes a site's atoms differ, the largest is given. An NQR line leaves out the hyperfine field of that order, which would split it.", "The remaining notes are on the crystal's structure and ground state.", "r²SCAN+rVV10 can give a metal moments that are too large, or that the real one lacks, and can choose the wrong order."], "caution": "Some of these results are doubtful; see the notes after them.", "values": {"sites": {"Zr1": {"Vzz_1e21_V_per_m2": 3.85, "asymmetry": 0.06, "isotope": "91Zr", "quadrupole_coupling_size_MHz": 16.4, "highest_NQR_line_MHz": 4.92}, "Zr2": {"Vzz_1e21_V_per_m2": 3.83, "asymmetry": 0.2, "isotope": "91Zr", "quadrupole_coupling_size_MHz": 16.3, "highest_NQR_line_MHz": 4.86}, "Ti": {"Vzz_1e21_V_per_m2": 0.55, "asymmetry": 0.25, "isotope": "49Ti", "quadrupole_coupling_size_MHz": 3.27, "highest_NQR_line_MHz": 0.696}, "Bi1": {"Vzz_1e21_V_per_m2": 23.8, "asymmetry": 0.15, "Vzz_axis": "along a", "isotope": "209Bi", "quadrupole_coupling_size_MHz": 243, "highest_NQR_line_MHz": 40.4}, "Bi2": {"Vzz_1e21_V_per_m2": 13.9, "asymmetry": 0.53, "Vzz_axis": "along c (towards a neighbouring Ti)", "isotope": "209Bi", "quadrupole_coupling_size_MHz": 142, "highest_NQR_line_MHz": 23.1}, "Bi3": {"Vzz_1e21_V_per_m2": 9.12, "asymmetry": 0.21, "Vzz_axis": "along b", "isotope": "209Bi", "quadrupole_coupling_size_MHz": 93.0, "highest_NQR_line_MHz": 15.4}}}, "structure": {"origin_choice": 2, "cell": {"a": 5.622, "b": 11.238, "c": 6.291}, "sites": [["Zr", "2a", 0.25, 0.25, 0.1581], ["Zr", "4e", 0.25, 0.4999, 0.8432], ["Ti", "2b", 0.25, 0.75, 0.1561], ["Bi", "2a", 0.25, 0.25, 0.6817], ["Bi", "2b", 0.25, 0.75, 0.6864], ["Bi", "4e", 0.25, 0.5055, 0.3194]], "relaxed_in": "r²SCAN+rVV10", "starting_structure": "a calculated one from the Alexandria database"}, "ground_state": {"method": "r²SCAN+rVV10", "program": "dft", "energy_above_hull_meV_per_atom": 84, "magnetic_order": "antiferromagnetic"}, "notes_on_the_results": {"notes": ["By Löwdin's projections, Bi1's p orbital along the axis of Vzz holds 1.17 electrons, and the two across it 1.23 each on average; Bi2's p orbital along the axis of Vzz holds 1.25 electrons, and the two across it 1.21 each on average; Bi3's p orbital along the axis of Vzz holds 1.18 electrons, and the two across it 1.21 each on average. These counts move charge from anions to cations, so they compare only between sites with like neighbours, and to about 0.03 electron. In our tests an imbalance of under 0.2 electron followed the gradient poorly.", "At Zr1, Zr2 and Ti, a coarser mesh of k-points may change the gradient by up to a quarter, or by 0.04 × 10²¹ V/m² where it is small.", "The remaining notes are on the crystal's structure and ground state.", "In its magnetic order, a distortion shifts atoms by up to 0.02 Å, which is averaged out in the structure that is given."]}, "run_times": {"this_property": ["r²SCAN+rVV10 single point with electric field gradients (32 atoms, 128 k-points, spin-polarised, 800 eV cutoff): 7.5 min on 32 vCPUs (Intel Xeon).", "r²SCAN+rVV10 single point with electric field gradients (32 atoms, 72 k-points, spin-polarised, 800 eV cutoff): 7.5 min on 16 vCPUs (Intel Xeon).", "r²SCAN+rVV10 single point (32 atoms, 128 k-points, spin-polarised): 5.3 min on 16 vCPUs (Intel Xeon).", "Together these used 7.4 vCPU-hours."]}}